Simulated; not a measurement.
{"formula": "Ag2PtI6", "space_group": "P-31m", "property": "electric field gradients and quadrupole couplings", "method": {"name": "r²SCAN+rVV10", "program": "dft", "known_error": "In our tests on 74 crystals, 83 quadrupole couplings of various elements lay typically 10% from the measured ones, and within 25% four times in five, though small ones can be far off."}, "notes": ["The gradients are for atoms at rest. Vzz is the tensor's principal value of largest size. A coupling is the size of eQVzz/h, for the isotope's tabulated quadrupole moment Q (Stone, IAEA, INDC(NDS)-0833, 2021).", "Spin–orbit coupling is left out, which can move the gradients at and beside Pt and I. In our tests it moved some heavy elements' by next to nothing, and Bi's in Bi₂Se₃ by over half.", "The remaining notes are on the crystal's structure and ground state.", "r²SCAN+rVV10 puts Cu's and Ag's filled d levels too high, so such a compound's gap is typically 1 to 2 eV too narrow, and can close."], "structure": {"cell": {"a": 7.253, "c": 6.808}, "sites": [["Ag", "2c", "1/3", "2/3", 0], ["Pt", "1a", 0, 0, 0], ["I", "6k", 0.3, 0, 0.2335]], "relaxed_in": "r²SCAN+rVV10", "starting_structure": "a calculated one, made by putting other elements into a structure from the Materials Project or the Crystallography Open Database and relaxing it with the learned potential PET-OMat"}, "values": {"sites": {"Ag": {"Vzz_1e21_V_per_m2": 0.98, "asymmetry": 0.0}, "Pt": {"Vzz_1e21_V_per_m2": null}, "I": {"Vzz_1e21_V_per_m2": 73.9, "asymmetry": 0.12, "Vzz_axis": "towards a neighbouring Pt", "isotope": "127I", "quadrupole_coupling_size_MHz": 1230, "highest_NQR_line_MHz": 368}}}, "ground_state": {"method": "r²SCAN+rVV10", "program": "dft", "energy_above_hull_meV_per_atom": 7, "magnetic_order": "none"}, "notes_on_the_results": {"notes": ["In 10²¹ V/m², Vzz comes out as +2.18 (asymmetry 0.00) at Pt. That isn't given as a value, since it's what is left of large parts that cancel, on which our codes have disagreed.", "Among the atoms of I, Vzz lies along 3 different directions.", "By Löwdin's projections, I's p orbital along the axis of Vzz holds 1.43 electrons, and the two across it 1.90 each on average. These counts move charge from anions to cations, so they compare only between sites with like neighbours, and to about 0.03 electron. In our tests such counts followed large changes of a gradient, but not always those of about 10%."]}, "run_times": {"this_property": ["r²SCAN+rVV10 single point with electric field gradients (9 atoms, 150 k-points): 47 s on 4 vCPUs (Intel Xeon).", "r²SCAN+rVV10 single point (9 atoms, 150 k-points): 66 s on 4 vCPUs (Intel Xeon).", "Together these used 7.5 vCPU-minutes."]}}